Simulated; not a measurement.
{"series": "Responses to fields and strains: Al0.75Sc0.25N with n Zn on cation sites and n Zr on cation sites, in a cell of 48 formula units, stress-free", "what_changes": "the number n", "about": "These values are gathered from the members' own records, and the series may have further members that aren't given here. A pair of members is compared in the methods that have both. The methods disagree on it if two put it in opposite orders, each by more than any stated margin, and it's otherwise too close to tell if one is within that margin. Signs are counted likewise. A percentage is null where the mean size is within the margin. Agreement between methods doesn't show that they're right.", "quantities": [{"quantity": "the wurtzite phase's static permittivity along c", "methods_and_checks": ["DFT, for one domain at 0 K, from structures that the learned potential PET-MAD proposed. Each functional has its own relaxations. Against measurements, the static permittivity of stress-free cells in r²SCAN+rVV10 had errors of −35 to +15% (9 values) in AlN and its alloys."], "members": [{"member": "n = 0 (Al36Sc12N48)", "r²SCAN+rVV10": 11.97, "r²SCAN": 11.98, "PBEsol": 12.8, "LDA": 12.58, "HSE06": 11.86}, {"member": "n = 1 (Al34Sc12ZrZnN48)", "r²SCAN+rVV10": 12.34, "r²SCAN": 12.37, "PBEsol": 13.21, "LDA": 12.98, "HSE06": 12.23}, {"member": "n = 2 (Al32Sc12Zr2Zn2N48)", "r²SCAN+rVV10": 12.95, "r²SCAN": 12.96, "PBEsol": 13.93, "LDA": 13.73, "HSE06": 12.82}, {"member": "n = 4 (Al28Sc12Zr4Zn4N48)", "r²SCAN+rVV10": 14.34, "r²SCAN": 14.33, "PBEsol": 15.59, "LDA": 15.4, "HSE06": 14.21}], "agreement": {"margin": 0.05, "all methods": {"on_each_member's_sign": {"agree": 4, "disagree": 0}, "on_each_pair's_order": {"agree": 6, "disagree": 0}}, "r²SCAN against r²SCAN+rVV10": {"on_each_member's_sign": {"agree": 4, "disagree": 0}, "on_each_pair's_order": {"agree": 6, "disagree": 0}, "mean_difference": 0.01, "mean_absolute_difference_as_percent_of_the_mean_size": 0.1, "mean_absolute_difference_in_changes_between_members_as_percent_of_their_mean_size": 1.6}, "PBEsol against r²SCAN+rVV10": {"on_each_member's_sign": {"agree": 4, "disagree": 0}, "on_each_pair's_order": {"agree": 6, "disagree": 0}, "mean_difference": 0.983, "mean_absolute_difference_as_percent_of_the_mean_size": 7.6, "mean_absolute_difference_in_changes_between_members_as_percent_of_their_mean_size": 17.7}, "LDA against r²SCAN+rVV10": {"on_each_member's_sign": {"agree": 4, "disagree": 0}, "on_each_pair's_order": {"agree": 6, "disagree": 0}, "mean_difference": 0.773, "mean_absolute_difference_as_percent_of_the_mean_size": 6.0, "mean_absolute_difference_in_changes_between_members_as_percent_of_their_mean_size": 19.3}, "HSE06 against r²SCAN+rVV10": {"on_each_member's_sign": {"agree": 4, "disagree": 0}, "on_each_pair's_order": {"agree": 6, "disagree": 0}, "mean_difference": -0.12, "mean_absolute_difference_as_percent_of_the_mean_size": 0.9, "mean_absolute_difference_in_changes_between_members_as_percent_of_their_mean_size": 1.0}}}, {"quantity": "the wurtzite phase's e33, in C/m²", "methods_and_checks": ["DFT, for one domain at 0 K, from structures that the learned potential PET-MAD proposed. Each functional has its own relaxations. Against measurements, the constants e of stress-free cells in r²SCAN+rVV10 had errors of −13 to +24% (14 values) in AlN and its alloys."], "members": [{"member": "n = 0 (Al36Sc12N48)", "r²SCAN+rVV10": 2.25, "r²SCAN": 2.17, "PBEsol": 2.36, "LDA": 2.49, "HSE06": 2.27}, {"member": "n = 1 (Al34Sc12ZrZnN48)", "r²SCAN+rVV10": 2.23, "r²SCAN": 2.15, "PBEsol": 2.35, "LDA": 2.48, "HSE06": 2.25}, {"member": "n = 2 (Al32Sc12Zr2Zn2N48)", "r²SCAN+rVV10": 2.37, "r²SCAN": 2.27, "PBEsol": 2.53, "LDA": 2.68, "HSE06": 2.38}, {"member": "n = 4 (Al28Sc12Zr4Zn4N48)", "r²SCAN+rVV10": 2.6, "r²SCAN": 2.49, "PBEsol": 2.83, "LDA": 2.99, "HSE06": 2.62}], "agreement": {"margin": 0.015, "all methods": {"on_each_member's_sign": {"agree": 4, "disagree": 0}, "on_each_pair's_order": {"agree": 5, "disagree": 0, "too_close_to_tell": 1}}, "r²SCAN against r²SCAN+rVV10": {"on_each_member's_sign": {"agree": 4, "disagree": 0}, "on_each_pair's_order": {"agree": 6, "disagree": 0}, "mean_difference": -0.0925, "mean_absolute_difference_as_percent_of_the_mean_size": 3.9, "mean_absolute_difference_in_changes_between_members_as_percent_of_their_mean_size": 8.9}, "PBEsol against r²SCAN+rVV10": {"on_each_member's_sign": {"agree": 4, "disagree": 0}, "on_each_pair's_order": {"agree": 5, "disagree": 0, "too_close_to_tell": 1}, "mean_difference": 0.155, "mean_absolute_difference_as_percent_of_the_mean_size": 6.6, "mean_absolute_difference_in_changes_between_members_as_percent_of_their_mean_size": 32.5}, "LDA against r²SCAN+rVV10": {"on_each_member's_sign": {"agree": 4, "disagree": 0}, "on_each_pair's_order": {"agree": 5, "disagree": 0, "too_close_to_tell": 1}, "mean_difference": 0.298, "mean_absolute_difference_as_percent_of_the_mean_size": 12.6, "mean_absolute_difference_in_changes_between_members_as_percent_of_their_mean_size": 41.5}, "HSE06 against r²SCAN+rVV10": {"on_each_member's_sign": {"agree": 4, "disagree": 0}, "on_each_pair's_order": {"agree": 6, "disagree": 0}, "mean_difference": 0.0175, "mean_absolute_difference_as_percent_of_the_mean_size": 0.7, "mean_absolute_difference_in_changes_between_members_as_percent_of_their_mean_size": 2.4}}}, {"quantity": "the wurtzite phase's d33 with its plane clamped, in pm/V", "methods_and_checks": ["DFT, for one domain at 0 K, from structures that the learned potential PET-MAD proposed. Each functional has its own relaxations. Against measurements, the constants d of stress-free cells in r²SCAN+rVV10 had errors of −22 to +28% (9 values) in AlN and its alloys."], "members": [{"member": "n = 0 (Al36Sc12N48)", "r²SCAN+rVV10": 9.06, "r²SCAN": 8.66, "PBEsol": 10.55, "LDA": 10.84, "HSE06": 9.2}, {"member": "n = 1 (Al34Sc12ZrZnN48)", "r²SCAN+rVV10": 9.06, "r²SCAN": 8.67, "PBEsol": 10.62, "LDA": 10.94, "HSE06": 9.23}, {"member": "n = 2 (Al32Sc12Zr2Zn2N48)", "r²SCAN+rVV10": 10.29, "r²SCAN": 9.76, "PBEsol": 12.32, "LDA": 12.81, "HSE06": 10.44}, {"member": "n = 4 (Al28Sc12Zr4Zn4N48)", "r²SCAN+rVV10": 12.61, "r²SCAN": 11.91, "PBEsol": 15.66, "LDA": 16.25, "HSE06": 12.91}], "agreement": {"margin": 0.05, "all methods": {"on_each_member's_sign": {"agree": 4, "disagree": 0}, "on_each_pair's_order": {"agree": 5, "disagree": 0, "too_close_to_tell": 1}}, "r²SCAN against r²SCAN+rVV10": {"on_each_member's_sign": {"agree": 4, "disagree": 0}, "on_each_pair's_order": {"agree": 5, "disagree": 0, "too_close_to_tell": 1}, "mean_difference": -0.505, "mean_absolute_difference_as_percent_of_the_mean_size": 4.9, "mean_absolute_difference_in_changes_between_members_as_percent_of_their_mean_size": 8.9}, "PBEsol against r²SCAN+rVV10": {"on_each_member's_sign": {"agree": 4, "disagree": 0}, "on_each_pair's_order": {"agree": 5, "disagree": 0, "too_close_to_tell": 1}, "mean_difference": 2.03, "mean_absolute_difference_as_percent_of_the_mean_size": 19.8, "mean_absolute_difference_in_changes_between_members_as_percent_of_their_mean_size": 43.4}, "LDA against r²SCAN+rVV10": {"on_each_member's_sign": {"agree": 4, "disagree": 0}, "on_each_pair's_order": {"agree": 5, "disagree": 0, "too_close_to_tell": 1}, "mean_difference": 2.46, "mean_absolute_difference_as_percent_of_the_mean_size": 23.9, "mean_absolute_difference_in_changes_between_members_as_percent_of_their_mean_size": 52.4}, "HSE06 against r²SCAN+rVV10": {"on_each_member's_sign": {"agree": 4, "disagree": 0}, "on_each_pair's_order": {"agree": 5, "disagree": 0, "too_close_to_tell": 1}, "mean_difference": 0.19, "mean_absolute_difference_as_percent_of_the_mean_size": 1.9, "mean_absolute_difference_in_changes_between_members_as_percent_of_their_mean_size": 4.2}}}, {"quantity": "the wurtzite phase's thickness coupling kt², in %", "methods_and_checks": ["DFT, for one domain at 0 K, from structures that the learned potential PET-MAD proposed. Each functional has its own relaxations. Against measurements, the coupling of stress-free cells in r²SCAN+rVV10 had errors of −4 to +94% (7 values) in AlN and its alloys."], "members": [{"member": "n = 0 (Al36Sc12N48)", "r²SCAN+rVV10": 16.1, "r²SCAN": 15.0, "PBEsol": 18.0, "LDA": 19.5, "HSE06": 16.6}, {"member": "n = 1 (Al34Sc12ZrZnN48)", "r²SCAN+rVV10": 15.6, "r²SCAN": 14.5, "PBEsol": 17.6, "LDA": 19.1, "HSE06": 16.1}, {"member": "n = 2 (Al32Sc12Zr2Zn2N48)", "r²SCAN+rVV10": 17.5, "r²SCAN": 16.2, "PBEsol": 20.1, "LDA": 22.0, "HSE06": 18.0}, {"member": "n = 4 (Al28Sc12Zr4Zn4N48)", "r²SCAN+rVV10": 20.5, "r²SCAN": 19.0, "PBEsol": 24.3, "LDA": 26.3, "HSE06": 21.2}], "agreement": {"margin": 0.15, "all methods": {"on_each_member's_sign": {"agree": 4, "disagree": 0}, "on_each_pair's_order": {"agree": 6, "disagree": 0}}, "r²SCAN against r²SCAN+rVV10": {"on_each_member's_sign": {"agree": 4, "disagree": 0}, "on_each_pair's_order": {"agree": 6, "disagree": 0}, "mean_difference": -1.25, "mean_absolute_difference_as_percent_of_the_mean_size": 7.2, "mean_absolute_difference_in_changes_between_members_as_percent_of_their_mean_size": 8.7}, "PBEsol against r²SCAN+rVV10": {"on_each_member's_sign": {"agree": 4, "disagree": 0}, "on_each_pair's_order": {"agree": 6, "disagree": 0}, "mean_difference": 2.58, "mean_absolute_difference_as_percent_of_the_mean_size": 14.8, "mean_absolute_difference_in_changes_between_members_as_percent_of_their_mean_size": 39.1}, "LDA against r²SCAN+rVV10": {"on_each_member's_sign": {"agree": 4, "disagree": 0}, "on_each_pair's_order": {"agree": 6, "disagree": 0}, "mean_difference": 4.3, "mean_absolute_difference_as_percent_of_the_mean_size": 24.7, "mean_absolute_difference_in_changes_between_members_as_percent_of_their_mean_size": 50.9}, "HSE06 against r²SCAN+rVV10": {"on_each_member's_sign": {"agree": 4, "disagree": 0}, "on_each_pair's_order": {"agree": 6, "disagree": 0}, "mean_difference": 0.55, "mean_absolute_difference_as_percent_of_the_mean_size": 3.2, "mean_absolute_difference_in_changes_between_members_as_percent_of_their_mean_size": 3.7}}}, {"quantity": "the wurtzite phase's C33, in GPa", "methods_and_checks": ["DFT, for one domain at 0 K, from structures that the learned potential PET-MAD proposed. Each functional has its own relaxations. Against measurements, the stiffness of stress-free cells in r²SCAN+rVV10 had errors of −16 to +14% (19 values) in AlN and its alloys."], "members": [{"member": "n = 0 (Al36Sc12N48)", "r²SCAN+rVV10": 248.0, "r²SCAN": 251.0, "PBEsol": 224.0, "LDA": 230.0, "HSE06": 246.0}, {"member": "n = 1 (Al34Sc12ZrZnN48)", "r²SCAN+rVV10": 246.0, "r²SCAN": 248.0, "PBEsol": 221.0, "LDA": 227.0, "HSE06": 243.0}, {"member": "n = 2 (Al32Sc12Zr2Zn2N48)", "r²SCAN+rVV10": 230.0, "r²SCAN": 233.0, "PBEsol": 205.0, "LDA": 209.0, "HSE06": 228.0}, {"member": "n = 4 (Al28Sc12Zr4Zn4N48)", "r²SCAN+rVV10": 206.0, "r²SCAN": 209.0, "PBEsol": 181.0, "LDA": 184.0, "HSE06": 203.0}], "agreement": {"margin": 1.5, "all methods": {"on_each_member's_sign": {"agree": 4, "disagree": 0}, "on_each_pair's_order": {"agree": 6, "disagree": 0}}, "r²SCAN against r²SCAN+rVV10": {"on_each_member's_sign": {"agree": 4, "disagree": 0}, "on_each_pair's_order": {"agree": 6, "disagree": 0}, "mean_difference": 2.75, "mean_absolute_difference_as_percent_of_the_mean_size": 1.2, "mean_absolute_difference_in_changes_between_members_as_percent_of_their_mean_size": 2.1}, "PBEsol against r²SCAN+rVV10": {"on_each_member's_sign": {"agree": 4, "disagree": 0}, "on_each_pair's_order": {"agree": 6, "disagree": 0}, "mean_difference": -24.8, "mean_absolute_difference_as_percent_of_the_mean_size": 10.6, "mean_absolute_difference_in_changes_between_members_as_percent_of_their_mean_size": 2.1}, "LDA against r²SCAN+rVV10": {"on_each_member's_sign": {"agree": 4, "disagree": 0}, "on_each_pair's_order": {"agree": 6, "disagree": 0}, "mean_difference": -20.0, "mean_absolute_difference_as_percent_of_the_mean_size": 8.6, "mean_absolute_difference_in_changes_between_members_as_percent_of_their_mean_size": 9.9}, "HSE06 against r²SCAN+rVV10": {"on_each_member's_sign": {"agree": 4, "disagree": 0}, "on_each_pair's_order": {"agree": 6, "disagree": 0}, "mean_difference": -2.5, "mean_absolute_difference_as_percent_of_the_mean_size": 1.1, "mean_absolute_difference_in_changes_between_members_as_percent_of_their_mean_size": 2.8}}}]}